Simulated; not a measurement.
{"formula": "MgWO4", "space_group": "P2/c", "property": "point defect", "of": {"defect": "Mg on W's site"}, "method": {"name": "r²SCAN supercell at one k-point, searched from several starting structures in PBEsol, relaxed in VASP, given its energies by single points in our DFT code, corrected for its size, and set against HSE06's band edges", "program": "VASP 6.6.1 for the supercells' structures, with our DFT code for their energies, our DFT code for the band edges and the permittivity, and pydefect 0.10.1 for the correction", "known_error": "This sort of defect wasn't checked systematically, but donors' levels deeper than 0.1 eV were 0.4 eV from measured ones on average, and anion vacancies' 0.6 eV; formation energies were 0.5 eV off for Schottky and Frenkel pairs, nearly all in halides, and a like calculation of neutral oxygen vacancies was 0.8 eV off. All those tests but the oxygen vacancies' had VASP's energies for the supercells, and not our DFT code's. The cells weren't relaxed again in our DFT code, which would usually change the energies only slightly."}, "notes": ["Charges from +4 to −4 were calculated, in a supercell of 96 atoms whose images lie 11.0 Å apart. There, at one mean-value k-point, away from Γ, VASP relaxed 35 defect structures with PBEsol, and then, with r²SCAN, the best at each charge that the defect held. A relaxation stops, often at its first step in the second functional, once it is predicted to gain under 4 meV more in the first or 8 meV in the second, and that gain is counted. One that runs out of steps may have up to 50 meV left. The size correction (after Kumagai and Oba) uses a static permittivity of 10.9 to 18.2 by axis.", "The remaining notes are on the crystal's structure and ground state.", "In a wide-gap oxide of Ti, V, Nb, Ta, Mo or W, the gap in r²SCAN is typically 0 to 15% below the measured edge of absorption, by our tests."], "caution": "Some of these results are doubtful; see the notes after them.", "values": {"host_band_gap_eV": 4.85, "stable_charges": [4, 3, 1, 0, -1, -2, -3, -4], "transition_levels": [{"charges": "+4/+3", "above_valence_band_eV": null, "below_conduction_band_eV": null}, {"charges": "+3/+1", "above_valence_band_eV": 0.96, "below_conduction_band_eV": 3.88}, {"charges": "+1/0", "above_valence_band_eV": 1.55, "below_conduction_band_eV": 3.29}, {"charges": "0/-1", "above_valence_band_eV": 1.65, "below_conduction_band_eV": 3.2}, {"charges": "-1/-2", "above_valence_band_eV": 2.09, "below_conduction_band_eV": 2.76}, {"charges": "-2/-3", "above_valence_band_eV": 3.29, "below_conduction_band_eV": 1.55}, {"charges": "-3/-4", "above_valence_band_eV": 3.67, "below_conduction_band_eV": 1.17}], "formation_energy_with_fermi_level_at_valence_band_top_eV": {"+4": null, "+3": null, "+2": 4.12, "+1": 4.88, "0": 6.43, "-1": 8.08, "-2": 10.17, "-3": 13.46, "-4": 17.14}, "formation_energy_with_fermi_level_in_mid_gap_eV": 5.32, "growth_for_these_energies": {"favours_the_defect": "most", "chemical_potentials_from_elements_at_0_K_eV": {"Mg": -4.85, "W": -6.68}, "in_equilibrium_with": ["O₂ gas at 1000 K and 1 bar", "solid MgO from the Materials Project"]}, "opposite_growth": {"chemical_potentials_from_elements_at_0_K_eV": {"Mg": -3.31, "W": 0.0}, "in_equilibrium_with": ["solid WO₂ from the Materials Project"], "adds_to_formation_energy_eV": 5.15}, "unpaired_electrons": {"+4": 0, "+3": 1, "+1": 1, "0": 0, "-1": 1, "-2": 2, "-3": 1, "-4": 0}}, "structure": {"cell": {"a": 4.685, "b": 5.687, "c": 4.923, "beta": 90.5}, "sites": [["Mg", "2e", 0, 0.1713, 0.25], ["W", "2f", 0.5, 0.6827, 0.25], ["O", "4g", 0.243, 0.1229, 0.5995], ["O", "4g", 0.284, 0.3926, 0.0633]], "relaxed_in": "r²SCAN", "starting_structure": "a measured one from the Crystallography Open Database"}, "ground_state": {"method": "r²SCAN", "program": "our DFT code", "energy_above_hull_meV_per_atom": 0, "magnetic_order": "none"}, "notes_on_the_results": {"notes": ["Aligned by the mean electrostatic potential, HSE06's valence-band top lies 0.75 eV below r²SCAN's, and its conduction-band bottom 0.42 eV above r²SCAN's, whose gap is 3.67 eV with the supercell's settings. These values leave out spin–orbit coupling, which narrows the ground state's gap by 0.02 eV. Unless it is said below, a deep level stays put while those edges move, so its depth changes by that edge's shift.", "The formation energies and levels are from single points in our DFT code with r²SCAN, at the same k-point, on the structures that VASP relaxed: the perfect cell's and the defect's at charges of +4, +3, +2, +1, 0, −1, −2, −3 and −4. The elements' energies are our DFT code's too, as the chemical potentials are. The structures, the spins, the orbitals that decide which states count and the relaxation that follows a capture are VASP's. So are r²SCAN's own gap and band edges above, and the energy by which the perfect crystal traps a carrier, which therefore compares only roughly with the energies here.", "The level (+3/+1) takes more than one electron at once (negative U), and there the charge +2 lies 0.20 eV higher.", "At a charge of −4, it has 6 O at 1.91 to 2.32 Å, where W had 6 O at 1.79 to 2.14 Å. At a charge of −3, with one unpaired electron and 85% of the atoms' spin on two O, it has 6 O at 1.95 to 2.20 Å, where W had 6 O at 1.79 to 2.14 Å. At a charge of −2, with two unpaired electrons and 85% of the atoms' spin on two O, it has 6 O at 2.02 to 2.12 Å, where W had 6 O at 1.79 to 2.14 Å. At a charge of −1, with one unpaired electron and 88% of the atoms' spin on two O, it has 6 O at 1.93 to 2.11 Å, where W had 6 O at 1.79 to 2.14 Å, and lies 0.5 Å off the site, and one O atom has moved 1.5 Å off its site. At a charge of 0, it has 6 O at 1.97 to 2.18 Å, where W had 6 O at 1.79 to 2.14 Å, and lies 0.4 Å off the site, and one O atom has moved 1.6 Å off its site.", "At a charge of −1 the defect can capture an electron from the conduction-band bottom, which frees 2.76 eV. Its luminescence isn't settled, since with the atoms held the charge of −2 didn't stay on the defect, so these numbers are only for information. The atoms then rearrange, by 7.4 amu^½ Å in mass-weighted distance, and give 3.05 eV to phonons, which is more than that, so it gives off no light. Of that relaxation, 0.03 eV is the correction for the cell's size, mostly for the ions' polarisation beyond it. The motion and its forces are only those within the cell. An atom moves by 1.5 Å or more, so that distance is too long if a like site lies nearer. By the forces that set off that motion, the phonons' mean energy is 13 meV, and so the Huang–Rhys factor is 233. The two states' parabolas cross 0.01 eV up, which is the classical barrier to capture without light. Any error in HSE06's gap passes into these energies.", "O₂ is taken as no richer than at 1000 K and 1 bar, and all else is at 0 K. With the Fermi level less than 0.56 eV below the conduction-band bottom its energy is below zero, so it would form until it had pushed the Fermi level back.", "The size correction reaches 2.7 eV, so the energy at a charge of −3 and −4 is less sure. By this method, the last hole at a charge of +4 is bound hardly more deeply, if at all, than one that traps itself in the perfect crystal, which gains 0.71 eV with its self-interaction avoided. So it may belong or pass to the host, and that charge may not be stable. The charge 0 is stable by only 0.05 eV, which is within this method's error, so it may not be stable at all. Its structure at a charge of +4, +3 and +1 isn't described here, and may differ by bonds that are broken or made. Each charge's spin was chosen in PBEsol, at a k-point that splits degenerate levels, so a higher one may be the true one. This Mg has no valence electron left to give once the defect's charge is −4, so at 0 the further holes are on the host's atoms, some of which may have formed a new bond. Only the nearest neighbours are listed, so longer bonds may be left out. In such a compound of W, HSE06's gap may be too wide as well as too narrow, and the levels' depths err with it. The edges' error also passes into the formation energies of charged states, and of those with a shallow or localised carrier.", "At one or more charges, the potentials at the distant atoms, on which the correction for the supercell's size is aligned, disagree among themselves. So that correction is unusually uncertain there, and the values that it's likeliest to spoil aren't given.", "The remaining notes are on the crystal's structure and ground state.", "Only estimates put some other structures of this formula higher, so one may still be lower. They rest partly on a stored DFT result in our DFT code's r²SCAN, and partly on a structure that a learned potential relaxed, and DFT didn't."]}, "run_times": {"this_property": ["Our DFT code, r²SCAN single point, 11 runs: from 5 s (12 atoms, 72 k-points) to 2.6 min (96 atoms, 1 k-point, spin-polarised, charged cell) on 4 vCPUs, summing to 14 min.", "Our DFT code, HSE06 single point with band energies (12 atoms, 48 k-points, bands at 4 k-points): 36 s on 16 vCPUs (AMD EPYC).", "Our DFT code, r²SCAN single point with band energies (12 atoms, 160 k-points, bands at 4 k-points): 8 s on 4 vCPUs (AMD EPYC).", "Our DFT code, r²SCAN DFPT Γ-point phonons, permittivity and Born charges with their ground state (12 atoms, 72 k-points, further k-points of its own for the field's response): 18 s on 16 vCPUs (AMD EPYC).", "pydefect, finite-size charge corrections, 40 runs: 2 to 4 s each on 4 vCPUs, summing to 1.9 min.", "Its runs, timed or not, include those on the perfect crystal, and any on an element, but not those behind its hull of competing phases."]}}